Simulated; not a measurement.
{"material": "amorphous Si₆₇B₃₃ oxide", "family": "silicate glasses and oxynitrides", "design": {"base": "Si", "second": "B", "second_percent": 33, "third": null, "third_percent": 0, "fourth": null, "fourth_percent": 0, "nitrogen": 0}, "nominal_atomic_percent": {"B": 11.64, "O": 64.73, "Si": 23.63}, "method": "One cell of this glass, which learned potentials quenched from the melt and DFT then relaxed. One cell's values scatter about the glass's. Springs kept the hot anions from pairing. So fast a quench leaves more disorder than a real glass has, and the composition may really crystallise or unmix. VASP then calculated the cells in r²SCAN+rVV10 at one k-point, without spin. A cell counts as relaxed if no force is over 0.15 eV/Å. A learned potential proposes how the ions follow a strain or a field, and directions in which it slides are pinned. That can leave one cell's modulus a fifth too high. The moduli are Voigt's averages, an upper bound. Neighbours are counted within 1.32 times the cation's usual distance to its three nearest anions, and their means are over the cations. The mean bond length averages each kind of bond's median. The formation energy is from the elements' crystals and molecules, whose runs had their own cutoff and k-meshes, with no correction. The electrons' responses are plain r²SCAN's. The spectrum is of independent electrons on a finer mesh, with the empty bands raised by HSE06's shift. Tauc's line is fitted where α is 30,000 to 200,000 per cm, and no gap is given where it ends well below the cells' lowest transitions. The index is at 633 nm, from ε∞ in a finite field, with that spectrum's dispersion.", "check_against_measurements": {"summary": "Against measurements on dense films and bulk glasses of oxides and oxynitrides, this method's mean error, and its root-mean-square error in a change, were: density 1% low and 5% (45 cases); Young's modulus 18% low and 21% (29 cases); index 1% high and 3% (34 cases); dielectric constant κ 3% low and 37% (76 cases); Tauc gap 13% low and 23% (31 cases, and 1 with no value). Over amorphous materials of all sorts, they were 1% high and 2% for 50 bond lengths, and 1% high and 13% for 53 coordination numbers. No formation energy or thermal conductivity was compared.", "properties": {"density": {"bar": "met", "least_change_taken_as_resolved": "12%"}, "Young's modulus": {"bar": "missed, with an error in a change of 21% (23% among films), against a bar of 11% and 64% for predicting no change", "least_change_taken_as_resolved": "26%"}, "refractive index": {"bar": "missed, with an error in a change of 4.1% among films, against a bar of 3.5% and 19% for predicting no change", "least_change_taken_as_resolved": "7%"}, "dielectric constant κ": {"bar": "missed, with an error in a change of 37% (45% among films), against a bar of 15% and 90% for predicting no change", "least_change_taken_as_resolved": "57%"}, "Tauc gap": {"bar": "missed, with an error in a change of 23%, against a bar of 9% and 39% for predicting no change", "least_change_taken_as_resolved": "26%"}, "mean bond length": {"bar": "missed, with an error in a change of 2.7% among films, against a bar of 2% and 22% for predicting no change", "least_change_taken_as_resolved": "4%"}, "mean coordination number": {"bar": "missed, with an error in a change of 13% (15% among films), against a bar of 10% and 69% for predicting no change", "least_change_taken_as_resolved": "17%"}}}, "caution": "Some of these results are doubtful; see the notes after them.", "atoms_in_the_cell": {"B": 12, "O": 66, "Si": 24}, "density_g_per_cm3": 2.186, "youngs_modulus_gpa": 54.883, "mean_coordination": 3.667, "mean_bond_length_angstrom": 1.55, "formation_energy_ev_per_atom": -2.852, "static_dielectric_constant": 3.69, "refractive_index": 1.474, "tauc_gap_ev": 8.461, "bulk_modulus_gpa": 39.213, "shear_modulus_gpa": 21.663, "electronic_dielectric_constant": 2.151, "hse06_gap_between_levels_at_gamma_ev": 7.379, "failures": [], "structure_from_the_learned_potential": {"cubic_cell_side_angstrom": 11.204, "positions_angstrom": {"B": [[6.461, 4.098, 5.677], [9.796, 4.197, 7.327], [10.886, 10.919, 9.902], [0.947, 1.739, 9.767], [3.969, 4.081, 1.721], [10.634, 10.551, 3.122], [6.033, 5.285, 8.826], [9.342, 4.427, 2.475], [9.321, 9.154, 10.406], [6.886, 3.174, 7.751], [8.938, 2.679, 9.04], [0.598, 5.148, 3.168]], "O": [[4.305, 1.5, 4.659], [5.379, 3.908, 4.907], [9.275, 2.4, 10.339], [9.894, 3.132, 8.167], [4.774, 0.873, 10.281], [8.887, 8.993, 9.131], [10.804, 7.48, 1.154], [8.029, 10.87, 7.524], [9.93, 9.71, 2.324], [6.972, 5.348, 5.754], [8.306, 7.43, 6.382], [10.01, 9.326, 6.725], [6.641, 6.334, 8.186], [3.783, 8.375, 7.089], [0.981, 1.801, 8.415], [2.045, 0.766, 3.645], [1.727, 8.374, 5.543], [5.53, 5.45, 10.08], [6.11, 6.658, 3.231], [5.417, 0.311, 1.543], [1.365, 2.769, 10.543], [8.663, 8.598, 0.239], [5.882, 9.403, 8.187], [10.392, 11.08, 8.638], [6.247, 10.398, 5.702], [7.648, 2.503, 8.657], [7.141, 3.688, 0.021], [10.732, 0.662, 2.799], [8.375, 9.343, 4.651], [8.132, 4.926, 2.913], [2.995, 4.004, 0.785], [5.655, 0.75, 7.757], [10.469, 4.877, 3.075], [3.512, 2.068, 8.242], [3.029, 1.385, 0.942], [10.45, 9.901, 10.697], [0.1, 10.104, 4.24], [7.13, 6.18, 0.839], [4.085, 8.292, 9.916], [6.159, 2.384, 2.956], [1.04, 2.637, 2.044], [10.606, 4.372, 6.254], [2.247, 0.903, 6.273], [3.566, 10.552, 8.567], [0.566, 0.593, 10.419], [3.5, 10.104, 0.448], [0.267, 2.48, 4.593], [4.49, 7.966, 1.587], [2.172, 7.743, 0.504], [10.496, 7.7, 4.769], [4.048, 7.799, 4.376], [7.045, 3.057, 6.401], [5.937, 4.058, 8.22], [1.222, 4.889, 4.364], [7.806, 1.401, 1.132], [5.14, 4.686, 1.428], [8.54, 7.504, 2.578], [8.855, 5.145, 7.64], [1.864, 3.457, 6.518], [1.316, 8.214, 2.98], [1.297, 5.77, 2.166], [3.517, 10.221, 5.068], [3.768, 3.459, 2.929], [9.395, 3.496, 1.486], [5.978, 9.234, 3.366], [7.357, 0.148, 3.4]], "Si": [[3.023, 0.537, 4.908], [7.46, 6.317, 2.422], [2.067, 2.676, 0.792], [4.182, 0.36, 0.504], [4.357, 0.777, 8.724], [6.462, 10.633, 7.284], [1.125, 7.297, 1.656], [6.211, 4.987, 0.26], [2.149, 2.095, 7.357], [3.319, 8.682, 5.546], [9.29, 8.419, 5.592], [9.334, 10.056, 7.981], [0.684, 3.798, 5.445], [9.505, 8.342, 1.603], [0.625, 8.57, 4.396], [0.728, 1.641, 3.285], [4.302, 9.083, 8.48], [8.385, 2.75, 0.456], [6.983, 10.069, 4.297], [7.712, 6.082, 6.982], [5.091, 7.913, 3.122], [6.687, 1.039, 2.238], [3.605, 8.499, 0.299], [4.896, 2.784, 3.877]]}}, "structure_relaxed_by_dft": {"cubic_cell_side_angstrom": 11.221, "positions_angstrom": {"B": [[6.462, 4.081, 5.691], [9.844, 4.238, 7.356], [10.886, 10.928, 9.92], [0.949, 1.725, 9.777], [3.973, 4.081, 1.714], [10.638, 10.574, 3.123], [6.079, 5.277, 8.849], [9.362, 4.44, 2.5], [9.32, 9.158, 10.417], [6.946, 3.132, 7.759], [9.01, 2.684, 9.068], [0.61, 5.16, 3.175]], "O": [[4.318, 1.487, 4.634], [5.363, 3.908, 4.934], [9.312, 2.396, 10.378], [9.972, 3.209, 8.243], [4.787, 0.876, 10.298], [8.874, 9.016, 9.141], [10.813, 7.502, 1.169], [8.026, 10.874, 7.501], [9.926, 9.735, 2.328], [6.989, 5.328, 5.773], [8.299, 7.446, 6.375], [10.02, 9.334, 6.747], [6.653, 6.337, 8.189], [3.78, 8.41, 7.093], [1.0, 1.771, 8.422], [2.037, 0.774, 3.639], [1.719, 8.391, 5.55], [5.563, 5.451, 10.1], [6.109, 6.654, 3.236], [5.41, 0.358, 1.56], [1.347, 2.766, 10.553], [8.665, 8.609, 0.243], [5.878, 9.429, 8.199], [10.356, 11.118, 8.669], [6.219, 10.403, 5.702], [7.748, 2.451, 8.625], [7.179, 3.689, 0.011], [10.736, 0.674, 2.807], [8.376, 9.371, 4.668], [8.157, 4.949, 2.947], [2.986, 4.013, 0.785], [5.665, 0.761, 7.765], [10.501, 4.889, 3.074], [3.521, 2.081, 8.258], [3.016, 1.391, 0.918], [10.462, 9.893, 10.704], [0.086, 10.124, 4.244], [7.152, 6.17, 0.854], [4.077, 8.322, 9.929], [6.19, 2.414, 2.973], [1.036, 2.652, 2.044], [10.632, 4.379, 6.259], [2.276, 0.909, 6.272], [3.572, 10.585, 8.577], [0.567, 0.575, 10.431], [3.527, 10.125, 0.465], [0.266, 2.491, 4.595], [4.495, 7.97, 1.587], [2.17, 7.779, 0.515], [10.498, 7.722, 4.776], [4.049, 7.807, 4.381], [7.038, 3.026, 6.401], [6.037, 4.031, 8.278], [1.236, 4.892, 4.37], [7.82, 1.4, 1.144], [5.151, 4.672, 1.412], [8.542, 7.524, 2.589], [8.884, 5.173, 7.637], [1.865, 3.454, 6.529], [1.305, 8.234, 2.989], [1.305, 5.793, 2.171], [3.503, 10.23, 5.043], [3.779, 3.46, 2.926], [9.398, 3.496, 1.518], [5.991, 9.23, 3.364], [7.344, 0.15, 3.415]], "Si": [[3.028, 0.537, 4.894], [7.471, 6.325, 2.439], [2.055, 2.686, 0.784], [4.186, 0.375, 0.507], [4.369, 0.791, 8.739], [6.455, 10.652, 7.28], [1.121, 7.32, 1.663], [6.235, 4.979, 0.263], [2.162, 2.091, 7.364], [3.313, 8.697, 5.545], [9.292, 8.44, 5.602], [9.327, 10.078, 7.989], [0.691, 3.805, 5.454], [9.509, 8.362, 1.611], [0.613, 8.59, 4.404], [0.72, 1.652, 3.283], [4.297, 9.108, 8.49], [8.413, 2.745, 0.47], [6.976, 10.081, 4.304], [7.726, 6.092, 6.985], [5.092, 7.913, 3.124], [6.696, 1.058, 2.253], [3.611, 8.519, 0.301], [4.906, 2.792, 3.881]]}}, "notes_on_the_results": {"known_limit": "Over the 6 cells of amorphous Si₆₇B₃₃ oxide, 4 of the 72 B atoms have only two neighbours. The learned potential's fast quench often leaves such atoms, so boron's coordination here, and the properties that depend on it, needn't be a real glass's."}, "run_times": ["melt and quench on the learned potential PET-MAD-S 1.6, 5 runs (102 atoms): 2,838 to 7,536 s each on 4 vCPUs (AMD EPYC, Intel Xeon).", "r²SCAN+rVV10 relaxation in VASP, 6 runs (102 atoms): 239 to 1,832 s each on 16 vCPUs (AMD EPYC, Intel Xeon).", "r²SCAN response to a field in VASP, 4 runs (102 atoms): 758 to 1,279 s each on 16 vCPUs (AMD EPYC, Intel Xeon).", "r²SCAN+rVV10 force constants in VASP, 4 runs (102 atoms): 414 to 1,774 s each on 16 vCPUs (AMD EPYC, Intel Xeon).", "r²SCAN+rVV10 elastic constants in VASP, 6 runs (102 atoms): 811 to 1,110 s each on 16 vCPUs (AMD EPYC, Intel Xeon).", "HSE06 levels in VASP, 4 runs (102 atoms): 129 to 156 s each on 16 vCPUs (AMD EPYC, Intel Xeon).", "r²SCAN optical spectrum in VASP, 4 runs (102 atoms): 443 to 654 s each on 16 vCPUs (AMD EPYC, Intel Xeon).", "melt and quench on the learned potential PET-MAD-S 1.6 (with VASP's single points, to correct its pressure) (102 atoms): 3,877 s on 4 vCPUs (Intel Xeon).", "r²SCAN response to a field in VASP (again, by damped steps, as the Born charges had missed their sum rule), 2 runs (102 atoms): 1,024 to 1,145 s each on 16 vCPUs (Intel Xeon)."]}